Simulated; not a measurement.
{"film": "amorphous ZrSiO₄", "gas": "Ne", "method": "Plane-wave PAW DFT in VASP 6.6.1, at Γ, in fixed periodic cells with one neutral molecule or atom of the gas. The learned potential PET-MAD-S 1.6, with D3, proposed the sites and paths, and chose the optimiser's steps. Any structure here was then relaxed on r²SCAN+rVV10's own forces, with a cutoff of 400 eV and VASP's standard PAW datasets for most non-metals. Those settings also gave the vibrations, and leave multiple bonds such as N₂'s about 1% too long. Energies are single points at those structures, with more accurate datasets and a cutoff of 600 eV, in r²SCAN+rVV10, rev-vdW-DF2, PBE0-D3(BJ) and r²SCAN. The last lacks long-range dispersion, and any of them may prefer another site or path than the first's. Spin is assumed to be absent. Energies have no zero-point or thermal term, unless they say so.", "cells": "The film is modelled by 6 periodic cells, with no surface, which were chosen from 8 for a low energy, a wide gap and few dangling bonds. First the learned potential PET-MAD-S 1.6 quenched them from the melt at a median of about 70 K/ps, with springs to keep hot anions from pairing. r²SCAN, in an earlier build of our DFT code, then aged each by keeping whichever of over 100 local disturbances lowered it, and r²SCAN+rVV10 relaxed it to zero stress. This case tried 5 of them, with their atoms relaxed again in VASP.", "check_against_measurements": "This case has no verdict of its own. r²SCAN+rVV10's medians, with zero-point energy, were compared with measurements by marks that were set beforehand. For He, Ne, H₂, O₂, Ar and N₂ in plain, melt-quenched amorphous SiO₂ they're 0.07 eV from silica glass's heats of solution on average, and five bind too strongly. That passes the mark of 0.1 eV, but is 64% of their mean size, so it shows little more than that they're small. SiO₂ of ordinary density that was built by bond switching does the same.", "known_errors": "These are in r²SCAN+rVV10, with percentages of the values' mean size. A case's cells scatter by 0.12 eV (33%) on average, as a standard deviation, so a median of five is itself rough. In cells of 22 films, nearly all of light elements, eight k-points, relaxing at the final settings, or single points in a second code (our DFT code) each moved the value by at most 0.006 eV (under 2%) on average, as did eight copies of the cell with one molecule, in the learned potential. A harder search from another seed found a site more than 0.05 eV lower in 1 of 30 cells, by 0.38 eV (57% of that one).", "film_alone": {"atoms_in_a_cell": {"O": 72, "Si": 18, "Zr": 18}, "density_g_per_cm3": 3.84, "median_gap_at_Γ_eV": {"r²SCAN+rVV10": 4.34, "rev-vdW-DF2": 3.85, "PBE0-D3(BJ)": 6.26, "r²SCAN": 4.35}}, "definitions": "A cell's energy of solution is that of moving one molecule or atom from the vacuum to the lowest site found in that cell, and is negative where it binds. The gas has to stay whole, with no new covalent bond, though it may bind to a metal's ion, and H₂O, NH₃, HF and H₂ to any cation. The potential relaxed it from dozens of starts in each cell, and r²SCAN+rVV10 from the lowest few of those. A real film also has rare sites that cells so small lack, which could hold the first of a gas more tightly. The gas's vibrations are harmonic, with the film held. One whose force constant is negative or under 0.05 eV/Å² is listed as soft, and is raised to that wherever it's used. The film's strain energy is that of its atoms as they stand, with the gas taken away, minus the relaxed film's. Two of the film's atoms count as bonded up to 0.33 Å beyond their covalent radii's sum, but not a metal to a metal, Si or Ge, nor two cations that only share an edge. A bond is listed as broken or made only if their distance also changes by more than 0.5 Å.", "cells_with_a_value": 5, "median_energy_of_solution_eV": {"r²SCAN+rVV10": -0.09, "rev-vdW-DF2": 0.05, "PBE0-D3(BJ)": 0.04, "r²SCAN": 0.04}, "methods_with_dispersion_agree": {"on_the_sign": false, "spread_eV": 0.14, "as_a_percent_of_r²SCAN+rVV10's": 156}, "r²SCAN+rVV10's_median_with_the_gas's_zero-point_energy_eV": -0.07, "by_cell": {"cell 1": {"energy_above_the_free_gas_eV": {"r²SCAN+rVV10": -0.09, "rev-vdW-DF2": 0.05, "PBE0-D3(BJ)": 0.04, "r²SCAN": 0.04}, "r²SCAN+rVV10": {"zero-point_energy_above_the_free_gas's_eV": 0.02, "gas's_wavenumbers_per_cm": [70, 90, 170], "nearest_contacts_Å": "Ne···O 2.64, Ne···O 2.79, Ne···Si 2.84, Ne···O 2.87, Ne···O 2.89, Ne···O 2.93", "gas's_Bader_charge": -0.03, "from_its_centre_to_the_untouched_film's_nearest_atom_Å": 2.55, "film's_largest_move_Å": "O 0.11", "film's_strain_energy_eV": 0.01, "film's_bonds_changed": "none", "film's_atoms_within_4_Å_of_that_centre": "O 0.89 -2.49 -0.06; O -1.52 1.59 -1.72; Si -0.76 2.24 1.57; O -2.09 1.77 0.85; O 0.38 2.80 0.61; O -0.04 1.25 2.65; O -2.06 -1.40 -1.57; O 1.97 1.69 -1.42; Si 2.36 -1.87 -0.21; O 2.71 -0.75 -1.40; Si -2.69 1.76 -0.66; O 2.93 -1.12 1.11; O -2.95 -1.08 1.26; O 0.02 -1.43 -3.31; Si -1.30 -2.17 -2.74; O -0.91 -1.94 3.07; Si -2.21 -2.25 2.08; Si 1.38 2.04 -2.89; Zr 3.71 0.88 -0.42; O 0.15 1.31 -3.64; O -1.78 -3.32 0.92; O -3.83 0.69 -0.83"}}, "cell 2": {"energy_above_the_free_gas_eV": {"r²SCAN+rVV10": -0.16, "rev-vdW-DF2": -0.08, "PBE0-D3(BJ)": -0.07, "r²SCAN": -0.05}, "r²SCAN+rVV10": {"zero-point_energy_above_the_free_gas's_eV": 0.01, "gas's_wavenumbers_per_cm": [40, 60, 110], "nearest_contacts_Å": "Ne···O 2.83, Ne···O 2.89, Ne···O 3.01, Ne···O 3.11, Ne···Si 3.12, Ne···O 3.21", "gas's_Bader_charge": -0.02, "from_its_centre_to_the_untouched_film's_nearest_atom_Å": 2.81, "film's_largest_move_Å": "O 0.02", "film's_strain_energy_eV": 0.0, "film's_bonds_changed": "none", "film's_atoms_within_4_Å_of_that_centre": "O 1.88 -2.09 0.30; O -1.44 0.86 -2.35; O -0.62 2.75 1.04; O -2.62 0.59 1.58; Si 1.18 -2.29 1.75; O 1.23 -1.03 2.78; O 1.03 1.98 -2.32; O -0.29 -2.86 1.53; O 2.23 2.43 0.53; O -0.35 1.31 3.26; Si -0.37 1.84 -3.05; O 3.41 -0.56 -1.41; Zr 0.83 2.94 2.31; Si -3.15 -0.79 2.17; Zr -2.18 2.43 2.21; O -1.94 -1.42 3.17"}}, "cell 3": {"energy_above_the_free_gas_eV": {"r²SCAN+rVV10": -0.03, "rev-vdW-DF2": 0.11, "PBE0-D3(BJ)": 0.1, "r²SCAN": 0.1}, "r²SCAN+rVV10": {"zero-point_energy_above_the_free_gas's_eV": 0.02, "gas's_wavenumbers_per_cm": [90, 130, 180], "nearest_contacts_Å": "Ne···O 2.59, Ne···O 2.70, Ne···O 2.75, Ne···O 2.79, Ne···O 2.82, Ne···O 2.83", "gas's_Bader_charge": -0.03, "from_its_centre_to_the_untouched_film's_nearest_atom_Å": 2.52, "film's_largest_move_Å": "O 0.07", "film's_strain_energy_eV": 0.01, "film's_bonds_changed": "none", "film's_atoms_within_4_Å_of_that_centre": "O 0.35 -0.53 -2.51; O 1.74 0.14 2.06; O 0.49 2.47 1.11; O -1.88 2.05 0.17; O -1.31 -2.18 -1.22; O -1.01 -1.84 1.89; Zr -0.42 -3.05 0.31; O -1.80 1.11 -2.35; Si -0.58 3.16 0.16; O 1.38 -2.68 1.36; Zr 0.75 -1.39 2.93; Si -0.87 0.19 -3.29; O 3.29 0.93 -0.67; Si -2.71 1.88 -1.27; O -0.18 3.43 -1.38; Zr 0.19 -2.47 -2.80; Zr 1.29 2.14 2.92; O 1.85 2.14 -2.71; Zr 3.70 0.34 1.39; Zr -3.53 0.93 1.60"}}, "cell 4": {"energy_above_the_free_gas_eV": {"r²SCAN+rVV10": -0.16, "rev-vdW-DF2": -0.09, "PBE0-D3(BJ)": -0.06, "r²SCAN": -0.04}, "r²SCAN+rVV10": {"zero-point_energy_above_the_free_gas's_eV": 0.01, "gas's_wavenumbers_per_cm": [50, 80, 100], "nearest_contacts_Å": "Ne···O 2.83, Ne···O 2.89, Ne···O 2.96, Ne···O 3.05, Ne···O 3.12, Ne···O 3.17", "gas's_Bader_charge": -0.02, "from_its_centre_to_the_untouched_film's_nearest_atom_Å": 2.82, "film's_largest_move_Å": "O 0.03", "film's_strain_energy_eV": 0.0, "film's_bonds_changed": "none", "film's_atoms_within_4_Å_of_that_centre": "O -1.10 -1.63 -2.04; O -1.07 0.94 2.52; O 2.90 -0.15 0.57; O 1.26 -0.63 -2.71; O 0.03 3.09 0.45; O -0.04 2.16 -2.32; O -2.69 1.73 -0.39; O 1.36 -2.81 1.22; O 2.51 1.73 -1.40; Si -0.21 -1.04 -3.25; Zr -2.79 1.16 1.66; O -3.35 -0.65 0.85; Zr -1.28 3.18 -1.00; Si 3.41 1.17 -0.18; Zr 3.15 -2.08 0.89; O -1.08 -3.37 1.64"}}, "cell 5": {"energy_above_the_free_gas_eV": {"r²SCAN+rVV10": -0.03, "rev-vdW-DF2": 0.12, "PBE0-D3(BJ)": 0.08, "r²SCAN": 0.09}, "r²SCAN+rVV10": {"zero-point_energy_above_the_free_gas's_eV": 0.02, "gas's_wavenumbers_per_cm": [30, 70, 200], "nearest_contacts_Å": "Ne···O 2.60, Ne···O 2.64, Ne···Si 2.82, Ne···O 2.89, Ne···O 2.90, Ne···O 2.93", "gas's_Bader_charge": -0.02, "from_its_centre_to_the_untouched_film's_nearest_atom_Å": 2.48, "film's_largest_move_Å": "O 0.12", "film's_strain_energy_eV": 0.02, "film's_bonds_changed": "none", "film's_atoms_within_4_Å_of_that_centre": "O -1.80 0.10 1.88; O 1.09 -0.23 -2.39; Si 2.06 0.85 -1.74; O 1.80 -1.66 1.53; O 2.86 0.15 -0.49; O 1.23 2.22 -1.47; O -2.91 -0.49 -0.46; Si -2.71 -0.99 1.08; Si -0.88 1.01 2.79; O -1.90 -2.39 1.10; O 0.59 0.43 3.22; O -0.76 2.51 2.18; O -0.71 -2.25 -2.70; Zr 2.99 -2.14 0.02; O -2.53 2.70 -0.69; O 1.72 -3.22 -1.32"}}}, "run_times": ["r²SCAN+rVV10 relaxation and vibrations of the free gas, in VASP (1 atoms): 50 s on 16 vCPUs (AMD EPYC).", "single points in r²SCAN+rVV10, then rev-vdW-DF2, then r²SCAN, then PBE0-D3(BJ), in VASP, 16 runs (1 to 109 atoms): 209 to 3,553 s each on 16 vCPUs (AMD EPYC, Intel Xeon).", "r²SCAN+rVV10 relaxation of the film alone, in VASP, 9 runs (108 atoms): 250 to 755 s each on 16 vCPUs (AMD EPYC, Intel Xeon).", "the search for sites and paths with the learned potential PET-MAD-S 1.6, 5 runs (109 atoms): 1,418 to 2,899 s each on 16 vCPUs (AMD EPYC, Intel Xeon).", "r²SCAN+rVV10 relaxation of the gas at a site, in VASP, 18 runs (109 atoms): 180 to 710 s each on 16 vCPUs (AMD EPYC, Intel Xeon).", "r²SCAN+rVV10 search for the saddle at a top, in VASP, 21 runs (109 atoms): 432 to 3,512 s each on 16 vCPUs (AMD EPYC, Intel Xeon).", "r²SCAN+rVV10 relaxations from both sides of the highest top, in VASP, 5 runs (109 atoms): 1,369 to 1,866 s each on 16 vCPUs (AMD EPYC, Intel Xeon).", "single points in r²SCAN+rVV10, in VASP, 10 runs (108 atoms): 321 to 491 s each on 16 vCPUs (AMD EPYC, Intel Xeon).", "r²SCAN+rVV10 vibrations of the gas in the held film, in VASP, 10 runs (109 atoms): 449 to 763 s each on 16 vCPUs (AMD EPYC, Intel Xeon)."]}